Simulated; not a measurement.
{"formula": "La6Ni3Zn", "space_group": "P2_1/m", "property": "relaxed structure and formation energy", "method": {"name": "r²SCAN", "program": "dft", "known_error": "On alloys and other crystals with few anions or none in our tests, it missed measured formation enthalpies by 0.05 eV per atom and volumes by 1.5% on average. Its competing phases and elements may have used any of our builds. Put on one zero, their energies agreed within 0.13 meV per atom in nine of ten, but about one magnetic run in fifty ended in another state."}, "notes": ["A learned potential took the relaxation's first steps, and DFT finished it. No distortion of lower symmetry was looked for, except any that an order of spins or orbitals brings, so the crystal may be unstable against one.", "The hull is built from a list of measured and predicted phases of these elements, in the same method. Most of those were relaxed by a learned potential and then loosely by DFT, which in a few left the potential's cell as it was.", "In our tests the cohesive energies of 22 transition metals missed by 0.4 eV per atom on average, and a compound carries its elements' errors in proportion.", "The states at the Fermi level are averaged over about 0.1 eV.", "A label such as La1 counts that element's sites, in the structure's order.", "The formation energy is relative to double hcp La, ferromagnetic fcc Ni and hcp Zn.", "Our list of phases has no other structure of this formula, so none was compared."], "caution": "Some of these results are doubtful; see the notes after them.", "structure": {"cell": {"a": 11.084, "b": 3.919, "c": 13.824, "beta": 109.84}, "sites": [["La", "2e", 0.0063, 0.25, 0.117], ["La", "2e", 0.2367, 0.25, 0.7949], ["La", "2e", 0.3285, 0.25, 0.3208], ["La", "2e", 0.3424, 0.25, 0.5912], ["La", "2e", 0.6469, 0.25, 0.9378], ["La", "2e", 0.9359, 0.25, 0.5905], ["Ni", "2e", 0.1691, 0.25, 0.9876], ["Ni", "2e", 0.5716, 0.25, 0.5243], ["Ni", "2e", 0.8533, 0.25, 0.3635], ["Zn", "2e", 0.5506, 0.25, 0.2142]], "relaxed_in": "r²SCAN", "before_relaxation": {"source": "a calculated one from the Alexandria database", "space_group": "P2_1/m", "cell": {"a": 11.057, "b": 3.939, "c": 13.638, "beta": 109.13}, "sites": [["La", "2e", 0.0152, 0.25, 0.1208], ["La", "2e", 0.227, 0.25, 0.802], ["La", "2e", 0.3351, 0.25, 0.3177], ["La", "2e", 0.3375, 0.25, 0.5914], ["La", "2e", 0.6404, 0.25, 0.9363], ["La", "2e", 0.9338, 0.25, 0.593], ["Ni", "2e", 0.1684, 0.25, 0.9964], ["Ni", "2e", 0.574, 0.25, 0.5246], ["Ni", "2e", 0.8552, 0.25, 0.3607], ["Zn", "2e", 0.5611, 0.25, 0.212]]}}, "values": {"formation_energy_eV_per_atom": -0.183, "energy_above_hull_meV_per_atom": 66, "cohesive_energy_eV_per_atom": 4.08, "band_gap_eV": 0.0, "states_at_fermi_level_per_eV_per_atom": 0.95, "unenhanced_sommerfeld_coefficient_mJ_per_K2_per_mol_of_atoms": 2.25, "density_g_per_cm3": 6.32, "volume_Å3_per_atom": 28.24, "magnetic_order": "ferromagnetic", "kind_of_order_is_decided_in_this_method": false, "net_moment_μB_per_formula_unit": 0.6, "dimensions_of_bonding": 3, "is_polar": false, "nearest_neighbours_Å": {"Ni–Ni": 2.47, "La–Ni": 2.76, "La–Zn": 3.1}, "neighbours": {"La1": "3 Ni (2 at 2.79 and 1 at 2.94 Å) and 8 La at 3.72 to 3.92 Å", "La2": "3 Ni (2 at 2.85 and 1 at 3.00 Å), 2 Zn at 3.10 Å and 8 La at 3.40 to 3.99 Å", "La3": "3 Ni (2 at 2.84 and 1 at 3.17 Å), 1 Zn at 3.27 Å and 10 La at 3.69 to 4.17 Å", "La4": "5 Ni (2 at 2.89, 1 at 2.98 and 2 at 3.14 Å), 2 Zn at 3.21 Å and 8 La at 3.40 to 3.95 Å", "La5": "2 Ni at 2.76 Å (90° apart), 2 Zn at 3.15 Å and 5 La (1 at 3.91, 2 at 3.92 and 2 at 3.99 Å)", "La6": "4 Ni (3 at 2.95 and 1 at 3.83 Å) and 7 La at 3.56 to 3.92 Å", "Ni1": "6 La at 2.76 to 3.00 Å [octahedron, angles 81 to 108°]", "Ni2": "2 Ni at 2.47 Å (105° apart) and 7 La (6 at 2.84 to 3.17 and 1 at 3.83 Å)", "Ni3": "7 La (2 at 2.85, 3 at 2.95 and 2 at 3.14 Å) and 1 Zn at 3.29 Å", "Zn": "7 La at 3.10 to 3.27 Å and 1 Ni at 3.29 Å"}, "shortest_distances_of_other_pairs_Å": {"Zn–Zn": 3.92}, "lowest_mixture_of_other_formulas": [{"formula": "La12Ni6Zn", "space_group": "Im-3", "share_of_atoms": 0.808, "formation_energy_eV_per_atom": -0.232, "structure_is_from": "Alexandria"}, {"formula": "La11Ni4Zn9", "space_group": "Cmmm", "share_of_atoms": 0.153, "formation_energy_eV_per_atom": -0.332, "structure_is_from": "Alexandria"}, {"formula": "LaNi", "space_group": "Cmcm", "share_of_atoms": 0.038, "formation_energy_eV_per_atom": -0.264, "structure_is_from": "the Materials Project"}], "energy_above_that_mixture_meV_per_atom": 66}, "notes_on_the_results": {"notes": ["The magnetic order is undecided, since a rougher run with opposed spins, which are slight within the atomic spheres, ended near or below parallel spins and wasn't followed up. DFT often gives a metal weak moments that the real one lacks, so this one's may not be real."]}, "run_times": {"relaxation_and_ground_state": ["The learned potential PET-OMat, first guess at the structure, which DFT may not use (20 atoms): 11 s on 4 vCPUs (AMD EPYC).", "r²SCAN single point (20 atoms, 18 k-points, spin-polarised): 1.9 min on 4 vCPUs (Intel Xeon).", "r²SCAN single point, 13 runs (20 atoms): from 20 s (60 k-points, light settings) to 2.9 min (168 k-points, spin-polarised) on 16 vCPUs, summing to 14 min.", "r²SCAN relaxation (20 atoms, 72 k-points, spin-polarised, 10 steps): 5.4 min on 16 vCPUs (Intel Xeon).", "r²SCAN single point with band energies (20 atoms, 168 k-points, bands at 138 k-points, spin-polarised): 7.3 min on 16 vCPUs (Intel Xeon).", "Together these used 7.2 vCPU-hours."]}}